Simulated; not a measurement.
{"formula": "CoAs3", "space_group": "Im-3", "property": "the elastic constants, and the bulk, shear and Young's moduli", "method": {"name": "small strains, starting from the crystal as relaxed in r²SCAN+D3", "program": "our DFT code", "run_in": "r²SCAN+D3", "as_run": ["Our DFT code strained the relaxed crystal, in r²SCAN+D3."], "in_general": "The cell is strained slightly along each independent direction, its atoms are relaxed, and the elastic constants are read from the stresses, in the ground state's own method and magnetic order. The moduli are Hill's means for a dense polycrystal at 0 K. They say how a perfect crystal gives at first, and nothing of when it yields or breaks. Our DFT code, VASP or ABINIT gives the forces and stresses, and our own scripts fit the constants to them. Outside our DFT code they also relax the atoms, and they correct VASP's stress for its cutoff."}, "notes": ["Our DFT code strained the relaxed crystal, in r²SCAN+D3."], "structure": {"cell": {"a": 8.156}, "sites": [["Co", "8c", 0.25, 0.25, 0.25], ["As", "24g", 0, 0.1508, 0.3416]], "relaxed_in": "r²SCAN+D3", "starting_structure": "a measured one from the Crystallography Open Database"}, "values": {"bulk_modulus_in_GPa": 129, "shear_modulus_in_GPa": 100, "Young's_modulus_in_GPa": 239}, "notes_on_the_results": {"notes": ["Elastic constants in GPa (atoms relaxed under strains of about 1%): C₁₁ = 282, C₁₂ = 52.9, C₄₄ = 91.7.", "A polycrystal, by Hill's mean: bulk modulus 129 GPa, shear modulus 100 GPa, Young's modulus 239 GPa, Poisson's ratio 0.19."]}, "run_times": {"this_calculation": ["Our DFT code, r²SCAN+D3 relaxation in a fixed cell for the elastic constants, 2 runs (16 atoms, 10×10×10 k-mesh, 5 steps): 3.1 to 7.5 min each on 16 vCPUs."]}}